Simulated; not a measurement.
{"formula": "K5FeO4", "space_group": "Pbca", "property": "refractive index and optical absorption", "method": {"name": "r²SCAN+U by independent particles, moved to HSE06's gap, without excitons, local fields, phonons or spin–orbit coupling", "program": "dft", "known_error": "We have no test on magnets, and in our tests on 54 other crystals with direct gaps over 1.2 eV, it missed the refractive index measured below the gap by 3% on average."}, "notes": ["In a magnet one shift for all transitions is crude, and those within an ion's own shell, which colour many such crystals, are missing.", "The onsets share the error of HSE06's gap. In our tests on 44 magnetic insulators of 3d metals, HSE06 missed the measured gap, mostly an edge of absorption, by 0.7 eV on average, and was usually too wide.", "The remaining notes are on the crystal's structure and ground state.", "In our tests on oxides, the gap in r²SCAN with a U missed measured ones by 0.5 eV on average, and was about as often too wide as too narrow.", "r²SCAN+U can choose the wrong magnetic order, or give one to a crystal that really has none."], "caution": "The crystal's structure or ground state is in some doubt; see the notes after the results.", "structure": {"cell": {"a": 6.683, "b": 20.321, "c": 11.23}, "sites": [["K", "8c", 0.0758, 0.1332, 0.2033], ["K", "8c", 0.0764, 0.0016, 0.648], ["K", "8c", 0.0844, 0.0661, 0.9347], ["K", "8c", 0.1086, 0.6751, 0.8305], ["K", "8c", 0.1155, 0.7469, 0.0898], ["Fe", "8c", 0.1791, 0.1245, 0.4648], ["O", "8c", 0.1046, 0.6172, 0.0459], ["O", "8c", 0.2039, 0.5513, 0.3847], ["O", "8c", 0.239, 0.7038, 0.3848], ["O", "8c", 0.2464, 0.6275, 0.6294]], "relaxed_in": "r²SCAN+U (U = 2.5 eV on Fe)", "starting_structure": "a calculated one from the Materials Project"}, "values": {"refractive_index_at_long_wavelengths": 1.7, "electronic_permittivity": 2.9, "refractive_index_at_589_nm": 1.75, "refractive_index_at_589_nm_by_polarisation": {"along a": 1.75, "along b": 1.74, "along c": 1.76}, "birefringence_at_long_wavelengths": 0.014, "birefringence_at_589_nm": 0.016, "abbe_number": 20, "onset_of_direct_absorption_at_1_per_μm_eV": 3.42, "onset_above_band_gap_eV": 0.06, "onset_of_direct_absorption_at_10_per_μm_eV": 4.88, "direct_absorption_at_589_nm_per_μm": 0, "efficiency_of_an_ideal_solar_cell_0.5_μm_thick_by_direct_absorption_percent": 1.6}, "ground_state": {"method": "r²SCAN+U", "program": "dft", "energy_above_hull_meV_per_atom": 0, "magnetic_order": "antiferromagnetic", "kind_of_order_is_decided_in_this_method": false}, "notes_on_the_results": {"notes": ["Every transition is moved up by 0.88 eV, which makes the least direct gap 3.37 eV, as in HSE06. That is also its band gap.", "The transition across r²SCAN+U's least direct gap, at Γ, is weak: its Kane energy 2|p|²/m is 0.61 eV, as a mean over polarisations (1.2 along a, 0.56 along b and 0.02 along c). That is summed over the 4 transitions within about 0.03 eV of the lowest. The first transition at that point whose mean Kane energy is 1 eV or more lies 1.66 eV higher.", "Some polarisation reaches 1 per μm at 3.40 eV, and at 3.54 eV all of them do, a spread of 0.14 eV. By axis, it is first reached at 3.40 eV along a, 3.41 eV along b and 3.54 eV along c.", "Up to 10 eV, the mean ε₂, smoothed by 0.1 eV, has peaks of 2.7 at 5.1 eV, 2.3 at 5.9 eV, 2.5 at 6.6 eV and 2.7 at 7.4 eV.", "The remaining notes are on the crystal's structure and ground state.", "The magnetic order is undecided, since the lowest states are too close to rank with confidence."]}, "run_times": {"this_property": ["HSE06 single point with band energies (80 atoms, 4 k-points, bands at 1 k-point, spin-polarised): 4.6 min on 32 vCPUs (Intel Xeon).", "r²SCAN+U single point with independent-particle optics (80 atoms, 30 k-points, 674 bands, k·p interpolation between the k-points, spin-polarised): 24 min on 16 vCPUs (Intel Xeon).", "r²SCAN+U single point with independent-particle optics (80 atoms, 30 k-points, 1 k-point for the optics, 163 empty bands, spin-polarised): 22 min on 16 vCPUs (Intel Xeon).", "Together these used 15 vCPU-hours."]}}